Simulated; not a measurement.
{"formula": "AuF5", "space_group": "C2/c", "property": "orbital make-up of the electronic states", "method": {"name": "r²SCAN+rVV10, with Löwdin's projections of the states", "program": "our DFT code", "known_error": "In our tests on 61 crystals, our DFT code and VASP agreed within 0.05 eV on a centre and 1 point on a share nine times in ten, but another choice of orbitals often changes a share by 10 to 60% of itself, and typically moves a centre by 0.1 eV, or by 0.3 for an early metal's d and 0.7 for a metal's p."}, "notes": ["Our DFT code projects the states on free atoms' orbitals, made orthogonal by Löwdin's method, and our own script averages over energy, so counts and shares are approximate.", "A shell's centre is the mean energy of the middle 80% of its filled states, over all its element's atoms, and its marks are the means around their 10% and 90% points. Its count includes its share of the bonds, so a formally empty shell has one too.", "What a shell has below the lowest energy that is counted, as in the 2s bands of N, O and F, is left out, so its count can be short.", "Energies are from the Fermi level, and states are counted down to −12 eV. A shell may have gaps between its marks, so its centre is a mean and needn't be a level. Weight in a distant band can pull a mark far out, and the centre too.", "Densities of states are of both spins, and are converged to about 5%, except beside narrow peaks and in dips. Those at the Fermi level are averaged over about 0.1 eV, so beside a steep edge they take in its tail.", "The rest of the states lies in shells that aren't named, such as most elements' outer s, or in no orbital, as between the atoms. Most metals' empty p shells aren't projected on, so their neighbours' counts and shares take in part of that weight.", "These states are calculated without spin–orbit coupling, which would split Au 5d.", "The remaining notes are on the crystal's structure and ground state.", "Without a U, r²SCAN+rVV10 can turn an insulating oxide or halide with moments into a metal.", "r²SCAN+rVV10 can give a metal moments that are too large, or that the real one lacks, and can choose the wrong order."], "caution": "The crystal's structure or ground state is in some doubt; see the notes after the results.", "structure": {"cell": {"a": 7.386, "b": 6.37, "c": 7.999, "beta": 119.98}, "sites": [["Au", "4a", 0, 0, 0], ["F", "4e", 0, 0.0533, 0.25], ["F", "8f", 0.0613, 0.2855, -0.0153], ["F", "8f", 0.2117, 0.4342, 0.3592]], "relaxed_in": "r²SCAN+rVV10", "starting_structure": "a calculated one from the Alexandria database"}, "values": {"filled_shells": {"Au 5d": {"electrons_per_atom": 8.0, "centre_eV": -5.03, "lower_mark_eV": -7.0, "upper_mark_eV": -0.6}, "F 2p": {"electrons_per_atom": 5.4, "centre_eV": -2.46, "lower_mark_eV": -6.0, "upper_mark_eV": -0.6}}, "states_at_the_fermi_level_per_eV_per_atom": 0.47, "mean_states_per_eV_per_atom_in_ranges_from_the_fermi_level": {"−1.5 to 0 eV": 1.07, "−0.3 to 0 eV": 0.55, "0 to 0.3 eV": 0.38, "0 to 1.5 eV": 0.13}, "shares_at_the_fermi_level_percent": {"F 2p": 71, "Au 5d": 27, "the rest": 2}, "states_at_the_fermi_level_per_eV_per_atom_of_its_element": {"Au 5d": 0.75, "F 2p": 0.4}}, "ground_state": {"method": "r²SCAN+rVV10", "program": "our DFT code", "energy_above_hull_meV_per_atom": 85, "magnetic_order": "ferromagnetic", "kind_of_order_is_decided_in_this_method": false}, "notes_on_the_results": {"notes": ["Within 1.5 eV of the Fermi level the density of states, per eV and atom and averaged over about 0.1 eV, is highest (1.69) at −0.50 eV. It stays above half of that from −1.03 to −0.23 eV. Within 1.5 eV of the Fermi level it is lowest (0.021) at +1.10 eV.", "The remaining notes are on the crystal's structure and ground state.", "The crystal lies 85 meV per atom above another structure of this formula, one built by analogy with a form of PtF₅, in space group P2_1/c.", "Another structure of this formula, a measured one (COD 1510145) in space group Pnma, lies 74 meV per atom below the crystal.", "The magnetic order is undecided, since the lowest states are too close to rank with confidence.", "Spin–orbit coupling takes the ground state's density of states at the Fermi level from 0.47 to 0.59 per eV per atom."]}, "run_times": {"this_property": ["Our DFT code, r²SCAN+rVV10 single point with density of states (12 atoms, 8×8×8 k-mesh, 15×15×15 k-mesh for the density of states, spin-polarised): 74 s on 16 vCPUs (AMD EPYC)."]}}